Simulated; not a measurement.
{"formula": "HfAuZn2", "space_group": "Cmcm", "property": "orbital make-up of the electronic states", "method": {"name": "r²SCAN, with Löwdin's projections of the states", "program": "our DFT code", "known_error": "In our tests on 61 crystals, our DFT code and VASP agreed within 0.05 eV on a centre and 1 point on a share nine times in ten, but another choice of orbitals often changes a share by 10 to 60% of itself, and typically moves a centre by 0.1 eV, or by 0.3 for an early metal's d and 0.7 for a metal's p."}, "notes": ["Our DFT code projects the states on free atoms' orbitals, made orthogonal by Löwdin's method, and our own script averages over energy, so counts and shares are approximate.", "A shell's centre is the mean energy of the middle 80% of its filled states, over all its element's atoms, and its marks are the means around their 10% and 90% points. Its count includes its share of the bonds, so a formally empty shell has one too.", "In our tests against measurement (in arXiv:1505.05245 and arXiv:2007.11150), r²SCAN put the d states of Zn and Cd 1.6 to 3.2 eV too high.", "Energies are from the Fermi level, and states are counted down to −12 eV, or −17 for Hf 5d and Zn 3d. A shell may have gaps between its marks, so its centre is a mean and needn't be a level. Weight in a distant band can pull a mark far out, and the centre too.", "Densities of states are of both spins, and are converged to about 5%, except beside narrow peaks and in dips. Those at the Fermi level are averaged over about 0.1 eV, so beside a steep edge they take in its tail.", "The rest of the states lies in shells that aren't named, such as most elements' outer s, or in no orbital, as between the atoms. Most metals' empty p shells aren't projected on, so their neighbours' counts and shares take in part of that weight.", "These states are calculated without spin–orbit coupling, which would split Au 5d and Hf 5d."], "structure": {"cell": {"a": 4.255, "b": 9.806, "c": 6.395}, "sites": [["Hf", "4c", 0, 0.0825, 0.25], ["Au", "4c", 0, 0.7927, 0.25], ["Zn", "8f", 0, 0.3805, 0.0528]], "relaxed_in": "r²SCAN", "starting_structure": "a calculated one from the Alexandria database"}, "values": {"filled_shells": {"Hf 5d": {"electrons_per_atom": 3.5, "centre_eV": -2.14, "lower_mark_eV": -6.6, "upper_mark_eV": -0.2}, "Au 5d": {"electrons_per_atom": 9.6, "centre_eV": -5.34, "lower_mark_eV": -7.2, "upper_mark_eV": -4.0}, "Zn 3d": {"electrons_per_atom": 9.9, "centre_eV": -7.43, "lower_mark_eV": -7.9, "upper_mark_eV": -6.4}}, "states_at_the_fermi_level_per_eV_per_atom": 0.39, "mean_states_per_eV_per_atom_in_ranges_from_the_fermi_level": {"−1.5 to 0 eV": 0.57, "−0.3 to 0 eV": 0.61, "0 to 0.3 eV": 0.29, "0 to 1.5 eV": 0.33}, "shares_at_the_fermi_level_percent": {"Hf 5d": 63, "Au 5d": 5, "Zn 3d": 2, "the rest": 30}, "states_at_the_fermi_level_per_eV_per_atom_of_its_element": {"Hf 5d": 0.98, "Au 5d": 0.071, "Zn 3d": 0.012}}, "ground_state": {"method": "r²SCAN", "program": "our DFT code", "energy_above_hull_meV_per_atom": 21, "magnetic_order": "none"}, "notes_on_the_results": {"notes": ["Within 1.5 eV of the Fermi level the density of states, per eV and atom and averaged over about 0.1 eV, is highest (0.72) at −0.30 eV. It stays above half of that from −1.53 to +0.03 eV, which reaches beyond those 1.5 eV. Within 1.5 eV of the Fermi level it is lowest (0.18) at +0.55 eV."]}, "run_times": {"this_property": ["Our DFT code, r²SCAN single point with density of states (8 atoms, 486 k-points, 3,179-point k-mesh for the density of states): 40 s on 16 vCPUs (AMD EPYC)."]}}